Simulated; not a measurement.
{"formula": "Cs3YAc2Se6", "space_group": "C2/m", "property": "orbital make-up of the electronic states", "method": {"name": "r²SCAN+rVV10, with Löwdin's projections of the states", "program": "our DFT code", "known_error": "In our tests on 61 crystals, our DFT code and VASP agreed within 0.05 eV on a centre and 1 point on a share nine times in ten, but another choice of orbitals often changes a share by 10 to 60% of itself, and typically moves a centre by 0.1 eV, or by 0.3 for an early metal's d and 0.7 for a metal's p."}, "notes": ["Our DFT code projects the states on free atoms' orbitals, made orthogonal by Löwdin's method, and our own script averages over energy, so counts and shares are approximate.", "A shell's centre is the mean energy of the middle 80% of its filled states, over all its element's atoms, and its marks are the means around their 10% and 90% points. Its count includes its share of the bonds, so a formally empty shell has one too.", "Energies are from the valence-band top, and states are counted down to −12 eV, or −17 for Cs 5p, Y 4d, Ac 6d and Se 4p. A shell may have gaps between its marks, so its centre is a mean and needn't be a level. Weight in a distant band can pull a mark far out, and the centre too.", "The shares of the highest filled and the lowest empty state are means over any states that are degenerate with them. Those within 0.3 eV can differ, since a flatter band nearby can outweigh that state.", "The rest of the states lies in shells that aren't named, such as most elements' outer s, or in no orbital, as between the atoms. Most metals' empty p shells aren't projected on, so their neighbours' counts and shares take in part of that weight.", "The empty d shell of Cs isn't projected on, so the other atoms' shares take in part of that weight.", "The d shells of Y and Ac are wide enough to take in part of the neighbours' states, so their weight in the filled states can be too high.", "The f shell of Ac is empty in the free atom, so its count is mixed in from other states, and its weight in the filled states depends much on the projection.", "These states are calculated without spin–orbit coupling, which would split Cs 5p and Se 4p.", "The remaining notes are on the crystal's structure and ground state.", "The gap in r²SCAN+rVV10 is typically 20 to 30% too narrow, by our tests.", "With spin–orbit coupling a gap in r²SCAN+rVV10 is usually too narrow, so it needn't be nearer the real one than the gap without."], "structure": {"cell": {"a": 7.745, "b": 13.41, "c": 8.732, "beta": 107.22}, "sites": [["Cs", "2a", 0, 0, 0], ["Cs", "4g", 0, 0.3299, 0], ["Y", "2d", 0, 0.5, 0.5], ["Ac", "4h", 0, 0.1663, 0.5], ["Se", "4i", 0.2511, 0, 0.6957], ["Se", "8j", 0.2218, 0.3428, 0.6939]], "relaxed_in": "r²SCAN+rVV10", "starting_structure": "a calculated one from the Alexandria database"}, "values": {"filled_shells": {"Cs 5p": {"electrons_per_atom": 6.0, "centre_eV": -7.85, "lower_mark_eV": -8.2, "upper_mark_eV": -7.7}, "Y 4d": {"electrons_per_atom": 1.7, "centre_eV": null, "lower_mark_eV": null, "upper_mark_eV": -0.8}, "Ac 6d": {"electrons_per_atom": 1.8, "centre_eV": null, "lower_mark_eV": null, "upper_mark_eV": -0.7}, "Ac 5f": {"electrons_per_atom": 0.5, "centre_eV": -2.01, "lower_mark_eV": -10.7, "upper_mark_eV": -0.2}, "Se 4p": {"electrons_per_atom": 4.9, "centre_eV": -1.03, "lower_mark_eV": -2.0, "upper_mark_eV": -0.3}}, "shares_within_0.3_eV_of_the_valence_band_top_percent": {"Se 4p": 90, "Ac 5f": 4, "Ac 6d": 2, "the rest": 4}, "shares_within_0.3_eV_of_the_conduction_band_bottom_percent": {"Ac 6d": 45, "Y 4d": 20, "Se 4p": 6, "Ac 5f": 1, "the rest": 28}, "shares_of_the_highest_filled_state_percent": {"Se 4p": 91, "Ac 5f": 7, "the rest": 2}, "shares_of_the_lowest_empty_state_percent": {"Ac 6d": 47, "Y 4d": 20, "Se 4p": 5, "the rest": 29}}, "ground_state": {"method": "r²SCAN+rVV10", "program": "our DFT code", "energy_above_hull_meV_per_atom": 13, "magnetic_order": "none"}, "notes_on_the_results": {"notes": ["Part of Y 4d lies far down, among the s bands, which pull its lower mark down to −9.8 eV, and can pull its centre too, which comes out at −2.02 eV, so neither is given as a value.", "Part of Ac 6d lies far down, among the s bands, which pull its lower mark down to −11.2 eV, and can pull its centre too, which comes out at −2.72 eV, so neither is given as a value.", "The highest energy at which Cs 5p holds most of the states is −7.61 eV, and the next band begins 5.10 eV above that."]}, "run_times": {"this_property": ["Our DFT code, r²SCAN+rVV10 single point with density of states (12 atoms, 48 k-points, 567-point k-mesh for the density of states): 1.9 min on 16 vCPUs (Intel Xeon)."]}}